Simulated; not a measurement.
{"formula": "Sr5Ge3", "space_group": "I4/mcm", "property": "vacancy", "of": {"defect": "Ge vacancy", "site": ["Ge", "8h", 0.387, 0.887, 0], "charge": 0}, "method": {"name": "r²SCAN supercell, relaxed in a fixed cell", "program": "dft", "known_error": "In 25 pure metals the vacancy's energy was 0.3 eV from the measured one on average and up to 1.1 eV off; no alloy or metallic compound was checked, and of magnetic compounds only two oxides, whose O vacancies were 0.3 and 0.9 eV too high."}, "notes": ["It is in a supercell of 48 atoms that repeats every 9.8 Å.", "Its cell was run without spin, so no moment was looked for.", "In the compound the chemical potential of Ge is at most its element's, and wherever it is lower, the vacancy costs less by as much.", "An element's sites are numbered in the order in which the structure lists them."], "values": {"formation_energy_with_its_atom_put_in_its_element_eV": 1.9, "the_same_with_no_atom_moved_eV": 2.33, "element_as": "Ge (space group Fd-3m)", "change_of_net_moment_muB": null}, "structure": {"cell": {"a": 8.159, "c": 15.805}, "sites": [["Sr", "4c", 0, 0, 0], ["Sr", "16l", 0.1797, 0.6797, 0.1393], ["Ge", "4a", 0, 0, 0.25], ["Ge", "8h", 0.387, 0.887, 0]], "relaxed_in": "r²SCAN", "starting_structure": "a measured one from the Crystallography Open Database"}, "ground_state": {"method": "r²SCAN", "program": "dft", "energy_above_hull_meV_per_atom": 7, "magnetic_order": "none"}, "notes_on_the_results": {"notes": ["Of the sites that DFT relaxed, the cheapest is Ge2.", "Relaxing moves the nearest atom, Ge, by 0.31 Å inwards.", "A learned potential (PET-OMat) gave DFT its first guesses, and found no other low minimum by pushing the atoms around this vacancy. From the undistorted crystal, DFT reached the same energy. Also relaxed: Ge1, 0.21 eV higher (its largest move is Sr's 0.21 Å). That comparison is only on the relaxation's coarser k-points."]}, "run_times": {"this_property": ["The learned potential PET-OMat, relaxations of a supercell with a vacancy (47 atoms, 2 defect positions): 36 s on 16 vCPUs (Intel Xeon).", "r²SCAN relaxation in a fixed cell, 4 runs (15 k-points): from 24 s (48 atoms, 4 steps) to 50 s (47 atoms, 4 steps) on 16 vCPUs, summing to 2.5 min.", "r²SCAN single point, 4 runs: from 14 s (47 atoms, 15 k-points) to 2.4 min (47 atoms, 90 k-points) on 16 vCPUs, summing to 3.4 min.", "r²SCAN single point (16 atoms, 45 k-points): 29 s on 4 vCPUs (Intel Xeon).", "Together these used 1.7 vCPU-hours.", "Its runs, timed or not, include those on the perfect crystal, but not any shared ones behind its element's energy."]}}